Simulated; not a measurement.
{"material": "amorphous Si₄₃Al₃₄B₂₃ oxide", "family": "silicate glasses and oxynitrides", "design": {"base": "Si", "second": "Al", "second_percent": 34, "third": "B", "third_percent": 23, "fourth": null, "fourth_percent": 0, "nitrogen": 0}, "nominal_atomic_percent": {"Al": 12.52, "B": 8.47, "O": 63.17, "Si": 15.84}, "method": "One cell of this glass, which learned potentials quenched from the melt and DFT then relaxed. One cell's values scatter about the glass's. Springs kept the hot anions from pairing. So fast a quench leaves more disorder than a real glass has, and the composition may really crystallise or unmix. VASP then calculated the cells in r²SCAN+rVV10 at one k-point, without spin. A cell counts as relaxed if no force is over 0.15 eV/Å. A learned potential proposes how the ions follow a strain or a field, and directions in which it slides are pinned. That can leave one cell's modulus a fifth too high. The moduli are Voigt's averages, an upper bound. Neighbours are counted within 1.32 times the cation's usual distance to its three nearest anions, and their means are over the cations. The mean bond length averages each kind of bond's median. The formation energy is from the elements' crystals and molecules, whose runs had their own cutoff and k-meshes, with no correction. The electrons' responses are plain r²SCAN's. The spectrum is of independent electrons on a finer mesh, with the empty bands raised by HSE06's shift. Tauc's line is fitted where α is 30,000 to 200,000 per cm, and no gap is given where it ends well below the cells' lowest transitions. The index is at 633 nm, from ε∞ in a finite field, with that spectrum's dispersion.", "check_against_measurements": {"summary": "Against measurements on dense films and bulk glasses of oxides and oxynitrides, this method's mean error, and its root-mean-square error in a change, were: density 1% low and 5% (45 cases); Young's modulus 18% low and 21% (29 cases); index 1% high and 3% (34 cases); dielectric constant κ 3% low and 37% (76 cases); Tauc gap 13% low and 23% (31 cases, and 1 with no value). Over amorphous materials of all sorts, they were 1% high and 2% for 50 bond lengths, and 1% high and 13% for 53 coordination numbers. No formation energy or thermal conductivity was compared.", "properties": {"density": {"bar": "met", "least_change_taken_as_resolved": "12%"}, "Young's modulus": {"bar": "missed, with an error in a change of 21% (23% among films), against a bar of 11% and 64% for predicting no change", "least_change_taken_as_resolved": "26%"}, "refractive index": {"bar": "missed, with an error in a change of 4.1% among films, against a bar of 3.5% and 19% for predicting no change", "least_change_taken_as_resolved": "7%"}, "dielectric constant κ": {"bar": "missed, with an error in a change of 37% (45% among films), against a bar of 15% and 90% for predicting no change", "least_change_taken_as_resolved": "57%"}, "Tauc gap": {"bar": "missed, with an error in a change of 23%, against a bar of 9% and 39% for predicting no change", "least_change_taken_as_resolved": "26%"}, "mean bond length": {"bar": "missed, with an error in a change of 2.7% among films, against a bar of 2% and 22% for predicting no change", "least_change_taken_as_resolved": "4%"}, "mean coordination number": {"bar": "missed, with an error in a change of 13% (15% among films), against a bar of 10% and 69% for predicting no change", "least_change_taken_as_resolved": "17%"}}}, "atoms_in_the_cell": {"Al": 12, "B": 8, "O": 62, "Si": 16}, "density_g_per_cm3": 2.3, "youngs_modulus_gpa": 61.74, "mean_coordination": 3.917, "mean_bond_length_angstrom": 1.646, "formation_energy_ev_per_atom": -2.928, "static_dielectric_constant": 4.509, "refractive_index": 1.503, "tauc_gap_ev": 6.863, "bulk_modulus_gpa": 37.674, "shear_modulus_gpa": 25.162, "electronic_dielectric_constant": 2.234, "hse06_gap_between_levels_at_gamma_ev": 5.909, "failures": [], "structure_from_the_learned_potential": {"cubic_cell_side_angstrom": 11.056, "positions_angstrom": {"Al": [[3.106, 4.786, 0.725], [6.706, 9.997, 5.867], [9.55, 3.593, 0.909], [7.696, 1.874, 10.067], [9.746, 8.953, 6.455], [6.391, 4.127, 0.066], [4.964, 5.367, 7.238], [7.207, 5.575, 5.679], [0.425, 1.165, 3.079], [10.763, 4.472, 9.502], [9.025, 5.255, 3.936], [8.218, 8.342, 4.336]], "B": [[4.682, 2.574, 10.569], [10.995, 10.741, 8.056], [4.594, 6.515, 4.792], [7.239, 5.699, 8.828], [2.247, 11.03, 7.814], [8.748, 10.56, 0.242], [5.235, 2.036, 3.107], [4.314, 10.944, 6.594]], "O": [[3.395, 10.666, 0.593], [5.149, 9.894, 6.558], [10.881, 2.316, 1.742], [3.677, 1.8, 10.164], [1.991, 0.488, 2.653], [6.462, 4.807, 1.684], [4.162, 9.874, 2.984], [1.737, 7.702, 8.988], [1.549, 6.995, 4.113], [8.228, 7.165, 0.682], [8.051, 8.839, 6.078], [4.722, 2.518, 4.264], [8.059, 3.31, 0.017], [2.948, 10.763, 6.705], [1.949, 3.496, 0.667], [10.71, 3.023, 10.516], [9.879, 5.245, 10.972], [4.773, 1.167, 6.464], [9.624, 4.192, 8.236], [8.655, 0.76, 10.955], [6.116, 8.321, 1.889], [7.626, 9.735, 0.28], [7.026, 4.395, 4.338], [5.996, 2.332, 10.284], [9.042, 4.851, 5.718], [6.418, 5.157, 9.73], [7.594, 0.398, 5.987], [0.367, 3.885, 6.345], [8.033, 1.378, 8.452], [3.59, 5.618, 4.839], [6.855, 5.554, 7.492], [8.62, 8.898, 2.611], [3.04, 6.031, 10.612], [6.508, 2.375, 2.689], [3.601, 5.98, 8.048], [7.923, 6.653, 4.39], [4.624, 7.496, 3.867], [2.761, 10.764, 9.046], [2.697, 2.759, 5.915], [10.147, 8.345, 4.779], [8.314, 6.486, 9.158], [4.529, 1.254, 2.25], [0.951, 0.459, 7.632], [1.306, 1.007, 10.885], [4.553, 3.773, 0.192], [9.361, 2.287, 6.396], [2.989, 5.541, 2.272], [0.075, 9.857, 9.066], [9.937, 10.013, 0.693], [9.808, 10.715, 7.227], [5.536, 6.372, 5.779], [0.53, 1.963, 4.57], [10.301, 10.932, 3.168], [10.6, 7.938, 7.502], [1.165, 5.171, 9.0], [1.517, 4.301, 4.058], [10.384, 7.637, 10.161], [0.19, 8.511, 2.456], [10.323, 6.152, 3.276], [5.029, 3.747, 6.66], [8.776, 4.014, 2.583], [6.552, 9.304, 4.195]], "Si": [[0.22, 8.218, 8.937], [9.172, 6.654, 10.527], [5.311, 8.785, 3.226], [8.614, 1.02, 7.024], [0.832, 2.426, 0.422], [9.861, 3.805, 6.709], [2.383, 5.616, 3.728], [3.439, 0.044, 2.173], [4.299, 2.595, 5.838], [2.78, 0.492, 10.449], [2.424, 6.19, 9.152], [10.151, 9.666, 2.242], [1.301, 3.187, 5.219], [7.082, 3.888, 2.823], [0.074, 7.46, 3.696], [7.588, 8.494, 1.301]]}}, "structure_relaxed_by_dft": {"cubic_cell_side_angstrom": 11.016, "positions_angstrom": {"Al": [[3.083, 4.772, 0.725], [6.666, 9.955, 5.829], [9.518, 3.581, 0.909], [7.672, 1.901, 10.01], [9.706, 8.919, 6.424], [6.36, 4.139, 0.072], [4.983, 5.333, 7.243], [7.206, 5.565, 5.663], [0.41, 1.154, 3.09], [10.736, 4.437, 9.467], [9.002, 5.243, 3.908], [8.187, 8.32, 4.305]], "B": [[4.659, 2.578, 10.521], [10.946, 10.735, 8.014], [4.58, 6.47, 4.788], [7.237, 5.692, 8.81], [2.22, 0.001, 7.766], [8.724, 10.543, 0.228], [5.205, 2.021, 3.106], [4.266, 10.872, 6.536]], "O": [[3.385, 10.603, 0.584], [5.099, 9.815, 6.494], [10.838, 2.296, 1.75], [3.656, 1.794, 10.128], [1.957, 0.458, 2.642], [6.423, 4.785, 1.703], [4.126, 9.813, 2.985], [1.745, 7.69, 8.934], [1.545, 6.972, 4.117], [8.218, 7.11, 0.702], [8.014, 8.805, 6.053], [4.695, 2.531, 4.254], [8.026, 3.339, 0.006], [2.893, 10.716, 6.644], [1.927, 3.482, 0.659], [10.659, 2.982, 10.468], [9.895, 5.219, 10.956], [4.748, 1.132, 6.431], [9.571, 4.169, 8.223], [8.593, 0.791, 10.935], [6.086, 8.284, 1.852], [7.631, 9.671, 0.225], [7.021, 4.359, 4.346], [5.974, 2.351, 10.226], [9.038, 4.864, 5.695], [6.379, 5.18, 9.701], [7.551, 0.4, 5.938], [0.381, 3.866, 6.368], [8.021, 1.375, 8.409], [3.569, 5.58, 4.843], [6.871, 5.542, 7.472], [8.589, 8.874, 2.582], [3.013, 6.038, 10.595], [6.487, 2.343, 2.689], [3.615, 5.96, 8.033], [7.893, 6.633, 4.35], [4.627, 7.434, 3.846], [2.754, 10.733, 8.986], [2.695, 2.751, 5.932], [10.109, 8.33, 4.75], [8.325, 6.458, 9.147], [4.488, 1.237, 2.259], [0.929, 0.527, 7.616], [1.296, 0.981, 10.84], [4.525, 3.774, 0.195], [9.311, 2.299, 6.341], [2.972, 5.509, 2.277], [0.078, 9.839, 9.011], [9.927, 10.023, 0.688], [9.765, 10.684, 7.173], [5.527, 6.327, 5.771], [0.532, 1.935, 4.589], [10.235, 10.897, 3.19], [10.539, 7.899, 7.481], [1.168, 5.153, 8.965], [1.491, 4.274, 4.061], [10.379, 7.63, 10.155], [0.205, 8.5, 2.432], [10.288, 6.144, 3.23], [5.035, 3.71, 6.681], [8.753, 3.992, 2.571], [6.528, 9.269, 4.158]], "Si": [[0.224, 8.199, 8.902], [9.182, 6.626, 10.515], [5.287, 8.732, 3.199], [8.578, 1.023, 6.97], [0.821, 2.396, 0.422], [9.825, 3.804, 6.69], [2.363, 5.585, 3.733], [3.411, 0.019, 2.165], [4.296, 2.578, 5.835], [2.773, 0.475, 10.403], [2.426, 6.18, 9.118], [10.116, 9.65, 2.232], [1.301, 3.163, 5.233], [7.061, 3.856, 2.829], [0.081, 7.446, 3.67], [7.565, 8.456, 1.274]]}}, "run_times": ["melt and quench on the learned potential PET-MAD-S 1.6 (with VASP's single points, to correct its pressure), 6 runs (98 to 103 atoms): 6,597 to 8,517 s each on 4 vCPUs (AMD EPYC).", "r²SCAN+rVV10 relaxation in VASP, 6 runs (98 to 103 atoms): 211 to 721 s each on 16 vCPUs (AMD EPYC, Intel Xeon).", "r²SCAN response to a field in VASP, 4 runs (98 to 103 atoms): 1,312 to 2,257 s each on 16 vCPUs (AMD EPYC).", "r²SCAN response to a field in VASP (again, by damped steps, as the Born charges had missed their sum rule), 2 runs (98 to 103 atoms): 986 to 1,503 s each on 16 vCPUs (Intel Xeon).", "r²SCAN+rVV10 force constants in VASP, 4 runs (98 to 103 atoms): 525 to 1,121 s each on 16 vCPUs (AMD EPYC, Intel Xeon).", "r²SCAN+rVV10 elastic constants in VASP, 6 runs (98 to 103 atoms): 808 to 967 s each on 16 vCPUs (AMD EPYC, Intel Xeon).", "HSE06 levels in VASP, 4 runs (98 to 103 atoms): 138 to 251 s each on 16 vCPUs (AMD EPYC).", "r²SCAN optical spectrum in VASP, 4 runs (98 to 103 atoms): 638 to 827 s each on 16 vCPUs (AMD EPYC)."]}